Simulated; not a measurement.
{"property": "capture of carriers at a defect's level", "host": "diamond", "formula": "C", "space_group": "Fd-3m", "defect": "Pt on a site of C", "symbol": "Pt_C", "level": "(0/-1)", "method": "Every value is calculated by DFT, and not measured, in our plane-wave PAW DFT code. Each is under its method's name: the screened hybrid HSE06; DD-r²SCAN, which is r²SCAN with a share of 1/ε∞ = 0.173 of unscreened exact exchange; the middle-range hybrid HISS; or plain r²SCAN, whose gap is too narrow. The cell has 216 sites, on r²SCAN's lattice, with a shifted 2×2×2 k-mesh and smooth cutoffs centred on 390 eV (HSE06 and HISS) and 570 eV (DD-r²SCAN and r²SCAN). Each charge's start came from a search of many sites, shapes and spins in r²SCAN and HSE06. HSE06 relaxed those starts. To find two states that a downhill path joins, one charge's structure is then given the other charge and relaxed. Each method relaxed both states at those spins, and followed each along the line through the minima, with closed shells kept unpolarised. Lower electronic states were searched for at both minima's structures, and not at the other points. The points take a looser SCF tolerance than the default, which moved a test's energy by under 0.2 meV. Where the carrier leaves its orbital on the defect, the difference of the two curves is extended as a straight line. Levels have Kumagai and Oba's correction (Phys. Rev. B 89, 195205), and count from that method's own band edges. Cross-sections follow Alkauskas, Yan and Van de Walle (Phys. Rev. B 90, 075202), on each method's anharmonic curves. All take HSE06's electron–phonon coupling with the bands within 26 meV of the edge, uncorrected for the cell's charge, and a point charge's Sommerfeld factor at HSE06's harmonic mean mass. That analysis is by our own code. There is no spin–orbit coupling, dispersion term, vibrational entropy or narrowing of the gap by vibrations.", "lab_check": {"result": "This kind missed most of the marks that were set before it was compared with measurements. Only its levels passed. The figures are HSE06's, mostly for Si, Ge and GaN, and no gate oxide or silicon nitride was checked.", "levels": "Passed in HSE06 and DD-r²SCAN, and missed in the other two. 55 of 57 were found, and missed by 0.13 eV on average (10% of the gap), and by up to 0.67. DD-r²SCAN's missed by 0.13, HISS's by 0.18 and r²SCAN's by 0.28. Differences within a host missed by 0.14 eV, which is 90% of their mean size, though those over 0.2 eV had the right sign in 93% of pairs. The only three in oxides (Ga₂O₃ and ZnO) were all about 0.4 eV too shallow (34 to 71% of their depth). HSE06's gaps of GaN and AlN are 8% too narrow, and the other hybrids' 5 to 16% too wide. Oxides' gaps may be further off.", "relaxation_energies": "Missed. 20 were too large by 0.17 eV on average (53% of the measured mean), as an offset and not a factor, and the other hybrids' were larger still. In GaN about 0.07 eV of that comes from how the measured ones are defined. Changes within a host were good to 28%, and those over 0.1 eV had the right sign in 96% of pairs. Ten phonon energies were 37% too low, largely as they leave out the ions beyond the cell.", "light": "Missed. All 16 energies were too low, by 0.45 eV on average (17%; DD-r²SCAN's missed by 12% and HISS's by 11%) and by up to 1.3 in ZnO, though changes over 0.2 eV within a host all had the right sign. Ten widths in GaN were within 11% on average, but their order was unreliable.", "cross_sections": "Missed badly. 30 of 44 got a value. The 16 that release under three times their relaxation energy were off by a median factor of 10, and by up to 10⁵. The other 14 were off by a median factor of about 6,000, and by up to 10¹⁰ or more, nearly all too low, as were all 7 at attractive centres.", "barriers": "Missed. The cross-sections' own had a value for only 11, which missed by 0.02 eV on average, or as much as their size. Of the 16 classical barriers on the curves, 8 were under 0.1 eV, and the rest were 0.12 to 2.3 eV. So a high barrier or a small cross-section here doesn't show that the real capture is slow."}, "known_error": "A random sample, of 69 levels of 25 defects, was repeated in HSE06 in a cell about twice as large, at one k-point. In gaps over 2 eV the levels moved by 0.3% of the gap on average, the relaxation energies by 1.5% of their mean and the barriers by 5% of theirs. In narrower gaps those were 1.3%, 7% and 27%, the last mostly in a few cases. Cross-sections typically moved under twofold, but at worst by over 10⁵ (in Ge). By the later, fuller set of those repeats, about one in nine distances between the minima, and one in seven Huang–Rhys factors, moved by 10% or more. Searching 26 crossings in all coordinates changed their barriers by about 20% of their mean, and lowered 5 by over 0.1 eV. In a small cell, VASP's HSE06 repeated 172 sums of the two relaxation energies to 0.3% of their mean in the wider gaps, and to 0.5% in the narrower. In one more it ended in another electronic state, and was 55% higher. A barrier that rests on an extended curve is rough. Searching 47 defects again, with three times the random moves, found a state that was over 0.1 eV lower at 5 of their 154 stable charges (3%), all in oxides.", "definitions": "Q is the mass-weighted distance along the straight line from the higher charge's minimum (x = 0) to the lower's (x = 1). A charge's relaxation energy is its energy at the other's structure above its own minimum. Its phonon energy is from the cell's curvature along Q about that minimum, and its Huang–Rhys factor counts the phonons in its relaxation. A barrier on the curves is the least classical energy at which the two states meet, with the carrier at its band's edge. Tunnelling or a crossing off the line can make a real activation energy far lower, and a repulsive centre's field adds to it. Marcus's is (released − λ)²/4λ, for the mean relaxation energy λ, where the two are within twofold. A capture is inverted if it releases more than the final charge's relaxation energy. Light's energies are vertical ones, between the level and that band's edge. They're given where they lie in the gap and both charges keep the carrier on the defect, and don't show that it glows. A width is at half height, for a Gaussian. It takes one vibration along the line for all those in the cell, and so is narrower than they would give wherever soft and stiff ones both take part. A cross-section is for direct capture by many phonons alone, into one final structure, and is the coefficient over √(3kT/m), with the density-of-states mass. It leaves out capture through excited or hydrogen-like states, other vibrations, Auger capture and light, so a real one can be far larger. The carrier is taken to be in its band, though many oxides trap holes by themselves. A host's atom between the sites, with an empty site beside it, has sometimes just swung aside by about 1 Å, with its bonds whole. A small v is a vacancy.", "notes_with_values_in_HSE06_unless_they_name_another_method": ["Some of these results are doubtful; see the notes after them."], "band_gap_eV": {"HSE06": 5.29, "DD-r²SCAN": 5.59, "HISS": 6.02, "r²SCAN": 4.36}, "level_above_valence_band_eV": {"HSE06": 3.69, "DD-r²SCAN": 3.82, "HISS": 4.06, "r²SCAN": 3.22}, "distance_between_the_minima_u½Å": {"HSE06": 1.15, "DD-r²SCAN": 1.14, "HISS": 1.18, "r²SCAN": 1.1}, "longest_move_of_an_atom_Å": {"HSE06": 0.1, "DD-r²SCAN": 0.1, "HISS": 0.1, "r²SCAN": 0.09}, "states": [{"charge": 0, "net_spin_μB": 2, "structure_in_HSE06": "One Pt lies on a 4-fold site of C, with 7 C at 1.85 to 2.52 Å.", "relaxation_energy_eV": {"HSE06": 0.21, "DD-r²SCAN": 0.21, "HISS": 0.23, "r²SCAN": 0.19}, "phonon_energy_meV": {"HSE06": 37, "DD-r²SCAN": 38, "HISS": 38, "r²SCAN": 37}, "Huang_Rhys_factor": {"HSE06": 5.7, "DD-r²SCAN": 5.7, "HISS": 6.1, "r²SCAN": 5.1}}, {"charge": -1, "net_spin_μB": 3, "structure_in_HSE06": "One Pt lies on a 4-fold site of C, with 4 C at 1.88 Å.", "relaxation_energy_eV": {"HSE06": 0.19, "DD-r²SCAN": 0.2, "HISS": 0.21, "r²SCAN": 0.17}, "phonon_energy_meV": {"HSE06": 35, "DD-r²SCAN": 36, "HISS": 36, "r²SCAN": 35}, "Huang_Rhys_factor": {"HSE06": 5.5, "DD-r²SCAN": 5.5, "HISS": 6.0, "r²SCAN": 5.0}}], "electron_capture": {"reaction": "Pt_C(0) + e⁻ → Pt_C(-1)", "centre": "neutral", "energy_released_eV": {"HSE06": 1.6, "DD-r²SCAN": 1.77, "HISS": 1.95, "r²SCAN": 1.14}, "barrier_on_the_curves_eV": {"HSE06": "over 2.5", "DD-r²SCAN": "over 2.5", "HISS": "over 2.5", "r²SCAN": "over 2.5"}, "Marcus's_barrier_eV": {"HSE06": 2.45, "DD-r²SCAN": "over 2.5", "HISS": "over 2.5", "r²SCAN": 1.28}, "emitted_light_eV": {"HSE06": 1.41, "DD-r²SCAN": 1.57, "HISS": 1.74, "r²SCAN": 0.97}, "its_width_at_0_K_eV": {"HSE06": 0.19, "DD-r²SCAN": 0.19, "HISS": 0.2, "r²SCAN": 0.18}, "absorbed_light_that_frees_the_carrier_eV": {"HSE06": 1.81, "DD-r²SCAN": 1.98, "HISS": 2.18, "r²SCAN": 1.33}, "doubts_on_the_cross_section": "In HSE06 the capture releases over three times its relaxation energy, where one vibration gives far too little, and other routes usually take over.", "direct_multiphonon_cross_section_at_300_K_cm²": {"HSE06": "under 1e-24", "DD-r²SCAN": "under 1e-24", "HISS": "under 1e-24", "r²SCAN": "under 1e-24"}, "in_HSE06": {"coupling_eV_per_u½Å": 0.04, "coupling_taken_at": "Pt_C(0)", "Sommerfeld_factor_at_300_K": 1.0}}, "hole_capture": {"reaction": "Pt_C(-1) + h⁺ → Pt_C(0)", "centre": "attractive", "energy_released_eV": {"HSE06": 3.69, "DD-r²SCAN": 3.82, "HISS": 4.06, "r²SCAN": 3.22}, "barrier_rests_on_an_extended_curve_in": "HSE06, DD-r²SCAN, HISS and r²SCAN", "barrier_on_the_curves_eV": {"HSE06": "over 2.5", "DD-r²SCAN": "over 2.5", "HISS": "over 2.5", "r²SCAN": "over 2.5"}, "Marcus's_barrier_eV": {"HSE06": "over 2.5", "DD-r²SCAN": "over 2.5", "HISS": "over 2.5", "r²SCAN": "over 2.5"}, "emitted_light_eV": {"HSE06": 3.49, "DD-r²SCAN": 3.6, "HISS": 3.83, "r²SCAN": 3.03}, "its_width_at_0_K_eV": {"HSE06": 0.21, "DD-r²SCAN": 0.21, "HISS": 0.22}, "absorbed_light_that_frees_the_carrier_eV": {"HSE06": 3.89, "DD-r²SCAN": 4.01, "HISS": 4.28, "r²SCAN": 3.39}, "doubts_on_the_cross_section": "In HSE06 the capture releases over three times its relaxation energy, where one vibration gives far too little, and other routes usually take over. An attractive centre often captures much faster through its hydrogen-like states.", "direct_multiphonon_cross_section_at_300_K_cm²": {"HSE06": "under 1e-24", "DD-r²SCAN": "under 1e-24", "HISS": "under 1e-24", "r²SCAN": "under 1e-24"}, "in_HSE06": {"coupling_eV_per_u½Å": 0.017, "coupling_taken_at": "Pt_C(0)", "Sommerfeld_factor_at_300_K": 16.0}}, "agreement_between_methods": {"the_level_lies": {"in the gap's upper half": "HSE06, DD-r²SCAN, HISS and r²SCAN"}, "the_lower_barrier_on_the_curves_is": {"neither, within 0.05 eV or both too high": "HSE06, DD-r²SCAN, HISS and r²SCAN"}, "the_electron's_capture_is": {"inverted": "HSE06, DD-r²SCAN, HISS and r²SCAN"}, "the_hole's_capture_is": {"inverted": "HSE06, DD-r²SCAN, HISS and r²SCAN"}, "range_of_λ_among_the_hybrids_as_percent_of_its_mean": 10}, "atoms_in_HSE06": {"orbital_that_takes_the_carrier": "By Löwdin's projections at x = 0.5 and one k-point, which can make like atoms differ, it has 33% on C1 (mostly p) and 28% on Pt1 (mostly d), and 3% on the half of the atoms that is furthest from the defect.", "bonds_and_near_distances_that_change_most_Å_from_0_to_-1": ["C5–Pt1 2.518 → 2.585", "C7–Pt1 2.519 → 2.585", "C6–Pt1 2.518 → 2.585", "C1–Pt1 1.854 → 1.879", "C7–C2 1.517 → 1.493", "C6–C3 1.517 → 1.493"], "columns": "atom | place at x = 0, in Å from the defect's middle | move to x = 1, in Å | moments at x = 0 and 1, in μB", "nearest_atoms": ["Pt1 | 0.00 0.00 0.00 | 0.04 -0.04 -0.04 | 0.61 0.98", "C1 | 1.07 -1.07 -1.07 | 0.06 -0.06 -0.06 | 0.02 0.22", "C2 | -1.03 -1.16 1.03 | -0.01 0.04 0.01 | 0.20 0.22", "C3 | 1.16 1.03 1.03 | -0.04 0.01 0.01 | 0.20 0.22", "C4 | -1.03 1.03 -1.16 | -0.01 0.01 0.04 | 0.20 0.22", "C5 | -1.78 1.78 -0.07 | -0.01 0.01 0.01 | 0.01 0.03", "C6 | 0.07 1.78 1.78 | -0.01 0.01 0.01 | 0.01 0.03", "C7 | -1.78 -0.07 1.78 | -0.01 0.01 0.01 | 0.01 0.03"]}, "curves_in_HSE06": {"columns": "x | Q in u½Å | the cell's energy in eV above its own minimum, of Pt_C(0) | of Pt_C(-1). Brackets mark a point that the curve leaves out, as one charge's electrons are changing their state there or before it, and a dash one that wasn't obtained.", "points": ["-3.45 | -3.97 | 2.594 | 3.720", "-2.53 | -2.92 | 1.399 | 2.357", "-1.67 | -1.92 | 0.603 | 1.349", "-0.81 | -0.94 | 0.143 | 0.627", "0.00 | 0.00 | 0.000 | 0.191", "0.25 | 0.29 | 0.013 | 0.108", "0.50 | 0.58 | 0.053 | 0.048", "0.75 | 0.86 | 0.118 | 0.012", "1.00 | 1.15 | 0.209 | 0.000", "1.86 | 2.14 | (0.259) | 0.140", "2.77 | 3.19 | – | 0.599", "3.71 | 4.27 | – | 1.400", "4.69 | 5.40 | – | 2.603"]}, "host_crystal": {"primitive_cell_Å": ["0.0000 1.7799 -1.7799", "-1.7799 -1.7799 0.0000", "0.0000 1.7799 1.7799"], "supercell_matrix": [[-3, 0, 3], [-3, 0, -3], [-3, -6, -3]], "nearest_image_Å": 10.7, "means_over_directions_in_r²SCAN": {"optical_permittivity": 5.78, "static_permittivity": 5.78}, "masses_of_one_band_and_valley_in_HSE06": {"electron": {"density_of_states": 0.48, "harmonic_mean": 0.37}, "hole": {"density_of_states": 0.61, "harmonic_mean": 0.33}}}, "notes_on_the_results": {"notes_with_values_in_HSE06_unless_they_name_another_method": ["This Pt_C(0) lies 0.08 eV above the lowest that was found at that charge, which has a net spin of 0 μB against this one's 2. The level between the two charges' lowest states is at 3.77 eV from the valence band's edge.", "One carrier changes the net spin by only 1 μB, so no single capture joins the two charges' lowest states.", "In r²SCAN the carrier changes its orbital on the defect between the minima. The curves keep to one orbital, so barriers beyond that change are less sure."]}, "run_times": ["HSE06 relaxation and search for lower electronic states in our DFT code, 4 runs (216 atoms): 22 to 40 s each on one H100.", "HSE06 in our DFT code: both charges' relaxations, the points of both curves, and the searches for lower electronic states (216 atoms): 218 s on one H100.", "HSE06 relaxation of the perfect supercell, and band edges in the primitive cell, in our DFT code (216 atoms): 9 s on one H200.", "HSE06 electron–phonon couplings with the band edges in our DFT code (216 atoms): 143 s on one H100.", "DD-r²SCAN in our DFT code: both charges' relaxations, the points of both curves, and the searches for lower electronic states (216 atoms): 401 s on one H100.", "DD-r²SCAN relaxation of the perfect supercell, and band edges in the primitive cell, in our DFT code (216 atoms): 15 s on one H100.", "HISS in our DFT code: both charges' relaxations, the points of both curves, and the searches for lower electronic states (216 atoms): 257 s on one H100.", "HISS relaxation of the perfect supercell, and band edges in the primitive cell, in our DFT code (216 atoms): 27 s on one H200.", "r²SCAN in our DFT code: both charges' relaxations, the points of both curves, and the searches for lower electronic states (216 atoms): 2,418 s on 32 vCPUs (AMD EPYC 9755).", "r²SCAN relaxation of the perfect supercell, and band edges in the primitive cell, in our DFT code (216 atoms): 71 s on 32 vCPUs (Intel Xeon)."]}